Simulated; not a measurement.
{"formula": "In2Sn5", "space_group": "Immm", "property": "optical response and colour of a metal", "method": {"name": "r²SCAN", "program": "dft", "known_error": "In our tests on 21 metals, its reflectance near 633 nm missed the measured one by 4 percentage points in the median, but by 19 to 28 in copper, TiN and AuAl₂, and in an earlier test by 38 in VN."}, "notes": ["The spectrum is that of independent particles, without local fields or spin–orbit coupling. The free electrons' damping isn't calculated, but taken as 0.1 eV. The transitions between bands are smeared by 0.1 eV, and their lifetimes, which would smooth peaks and dips, are left out.", "A reflectance is a flat surface's at normal incidence, and the colour is that of its mirror reflection in daylight. They and ε are means over polarisations. The film is free-standing and has that mean ε, and the sunlight is AM1.5G. The sphere is far smaller than the wavelength, and a value for a range is a mean over photon energy.", "The lowest plasmon is taken as the first energy at which ε₁ rises through zero with an ε₂ under 2, or under 5 if that zero is sharp. The strongest peak of energy loss can lie far higher. Over 8 eV ε₁ often grazes zero, so the plasmon can be many eV wide, and another zero could have counted. Its energy hasn't been tested against measurement.", "The remaining notes are on the crystal's structure and ground state.", "r²SCAN puts grey tin, the reference for Sn, about 0.1 eV per atom too far below white tin, the metal (against the real difference in Mehl et al., arXiv:2010.07168). So a metal's formation energy can be about 0.1 eV too high for each Sn atom, as our fit to measured intermetallics also finds, with a wide scatter. That changes its energy above the hull only where elemental Sn is a competing phase."], "structure": {"cell": {"a": 3.279, "b": 4.073, "c": 28.952}, "sites": [["In", "4i", 0, 0, 0.1378], ["Sn", "2a", 0, 0, 0], ["Sn", "4i", 0, 0, 0.4293], ["Sn", "4j", 0.5, 0, 0.2812]], "relaxed_in": "r²SCAN", "starting_structure": "a calculated one from the Alexandria database"}, "values": {"unscreened_plasma_energy_of_free_electrons_eV": 7.83, "least_unscreened_plasma_energy_over_polarisations_eV": 6.6, "polarisation_of_plasmon_and_onset": "along b", "lowest_plasmon_eV": 12.69, "interband_onset_eV": null, "reflectance_percent": {"450 nm": 85, "550 nm": 85, "633 nm": 84, "650 nm": 84}, "permittivity_at_633_nm": {"ε1": -37, "ε2": 24}, "interband_ε2": {"0.5 eV": 156, "0.75 eV": 99, "1 eV": 69, "1.25 eV": 54, "1.5 eV": 39, "2 eV": 23, "3 eV": 7.4, "5 eV": 2.0}, "plasmonic_quality_−ε1/ε2_at_633_nm": 1.5, "colour_CIELAB": {"L*": 94, "a*": 0, "b*": 0, "C*": 0}, "sunlight_absorbed_by_an_opaque_piece_percent": 14, "daylight_through_a_10_nm_film_percent": 12, "width_of_hyperbolic_range_eV": 0.0, "absorption_of_a_small_sphere_in_water_um2_per_um3": {"400 to 700 nm": 5.1, "700 to 1350 nm": 1.4}, "mean_interband_ε2_from_800_to_2500_nm": 77}, "ground_state": {"method": "r²SCAN", "program": "dft", "energy_above_hull_meV_per_atom": 153, "magnetic_order": "none"}, "notes_on_the_results": {"notes": ["The free electrons' plasma energy is 7.83 eV (8.2 along a, 8.6 along b and 6.6 along c). The plasmon is given for light polarised along b, where the crystal conducts best. With the transitions between bands, the lowest plasmon lies at 12.69 eV, where that polarisation's ε₁ rises through zero and ε₂, with the free electrons' part, is 0.17.", "For light polarised along b, the ε₂ of the transitions between bands is already over 1 at 0.3 eV, the lowest energy that is looked at, so no onset is given. A clear window, in which it stays under 1 just above the plasmon, is looked for only where the plasmon lies under 5 eV.", "At 633 nm, depending on the polarisation, it reflects 87% along a, 85% along b and 80% along c, a contrast of 7 points.", "The absorption of a small sphere of it in water has no strong, clear peak between 0.5 and 5 eV, but rises to 86 μm² per μm³ by 5 eV. The sphere's plasmon needs ε₁ near −3.5 and a small ε₂.", "The remaining notes are on the crystal's structure and ground state.", "The crystal's relaxation began in space group C2/m with 7 atoms in the primitive cell, and ended within 0.03 Å of the higher symmetry of space group Immm."]}, "run_times": {"this_property": ["r²SCAN single point with independent-particle optics (7 atoms, 320 k-points, 160-point k-mesh for the optics, 107 bands, k·p interpolation between the k-points): 1.9 min on 4 vCPUs (Intel Xeon)."]}}